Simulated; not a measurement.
{"material": "amorphous W₆₀Ir₄₀", "nominal_atomic_percent": {"Ir": 40.0, "W": 60.0}, "how_its_cells_were_made": "The learned potential PET-MAD-S 1.6 cooled 6 melts of about 100 atoms (starting temperature 2800 to 3100 K) at 67 to 220 K/ps, with its pressure corrected to DFT's, to 45% of their starting temperature, and then to 300 K in a few ps. VASP, in r²SCAN at one k-point, without spin, then relaxed each glass's atoms and volume at 0 K. So fast a quench leaves more disorder than a real glass has, and the composition may really crystallise or unmix.", "cell": "Number 3 of 4. One cell's values scatter about the glass's.", "atoms_in_the_cell": {"Ir": 40, "W": 60}, "structure": {"method": "A learned potential's quench, relaxed in r²SCAN by VASP.", "cubic_cell_side_angstrom": 11.641, "positions_angstrom": {"Ir": [[3.75, 0.73, 9.54], [3.89, 9.64, 1.52], [1.54, 10.34, 8.44], [6.17, 9.53, 3.28], [6.27, 11.46, 5.38], [2.94, 4.05, 5.16], [7.91, 9.66, 6.47], [3.49, 0.73, 0.74], [8.16, 6.16, 0.99], [6.53, 8.6, 9.85], [4.2, 5.05, 2.9], [2.06, 6.3, 4.1], [4.71, 6.22, 5.38], [5.04, 4.42, 7.32], [7.76, 10.8, 1.34], [1.19, 8.87, 0.93], [8.82, 8.59, 11.43], [11.4, 2.7, 11.59], [10.73, 1.83, 4.95], [1.01, 6.36, 7.88], [6.46, 6.5, 3.04], [7.28, 5.15, 5.78], [6.57, 1.48, 9.7], [10.03, 0.35, 11.54], [0.64, 2.98, 9.04], [8.56, 8.36, 2.66], [5.41, 5.99, 0.72], [3.03, 2.42, 7.37], [8.13, 6.43, 9.42], [5.47, 5.89, 9.7], [7.29, 1.45, 3.25], [10.38, 4.84, 8.28], [9.93, 2.23, 7.42], [1.27, 10.44, 5.75], [6.22, 1.6, 0.72], [3.2, 5.39, 11.02], [0.9, 0.59, 10.2], [4.21, 1.43, 4.84], [9.28, 3.28, 3.32], [3.69, 7.02, 7.81]], "W": [[3.5, 11.44, 7.0], [8.86, 9.07, 8.69], [5.37, 10.86, 11.07], [5.18, 0.21, 2.68], [11.44, 11.2, 3.82], [4.19, 7.86, 3.55], [1.57, 9.06, 3.41], [7.53, 3.92, 8.32], [10.41, 11.42, 8.87], [0.64, 0.94, 7.31], [10.48, 9.72, 1.69], [2.7, 4.68, 8.67], [2.88, 2.72, 2.87], [10.91, 7.1, 0.34], [1.71, 7.7, 10.06], [5.97, 10.73, 8.25], [2.34, 0.01, 3.03], [6.87, 4.08, 2.28], [6.4, 8.41, 0.93], [9.18, 2.28, 9.8], [5.57, 3.57, 4.73], [2.39, 2.71, 11.0], [5.68, 1.81, 7.16], [9.54, 4.68, 10.79], [1.64, 1.69, 5.08], [8.04, 11.02, 10.31], [10.63, 7.18, 9.43], [3.93, 9.35, 8.74], [0.72, 11.6, 1.05], [0.22, 4.33, 3.97], [0.37, 2.15, 2.49], [2.59, 10.32, 10.9], [1.59, 4.55, 1.46], [4.72, 3.23, 9.67], [7.38, 7.74, 5.01], [2.74, 6.97, 1.52], [8.63, 2.5, 0.84], [9.75, 0.77, 2.43], [0.68, 3.81, 6.61], [8.5, 10.74, 4.08], [11.34, 9.62, 10.5], [3.79, 10.25, 4.61], [0.58, 5.15, 10.64], [7.81, 2.28, 5.62], [6.98, 4.11, 11.09], [10.18, 11.22, 6.23], [11.35, 8.9, 7.44], [4.47, 3.39, 0.84], [8.05, 0.48, 7.71], [4.18, 7.92, 10.99], [5.21, 8.9, 6.2], [2.17, 8.0, 6.02], [9.71, 4.31, 5.82], [10.51, 4.69, 1.59], [10.33, 8.75, 4.76], [9.14, 6.96, 6.88], [6.37, 6.95, 7.51], [11.45, 6.99, 2.88], [9.1, 5.99, 3.68], [11.45, 6.5, 5.64]]}}, "density": {"method": "The volume that VASP's r²SCAN gave after the learned potential's quench.", "known_error": "Against 31 measured amorphous metals it was 3% high on average, and its root-mean-square error in a change was 9%.", "g_per_cm3": 19.7}, "resistivity": {"method": "Calculated by the Kubo–Greenwood formula, in r²SCAN without spin, by our plane-wave PAW DFT code, at 500 eV on a shifted 3×3×3 mesh. The formula's delta function is broadened to a half-width of 0.1 eV at 1/e of its height. The conductivity is averaged over the axes. The structure is VASP's relaxed one, with no thermal motion, so the temperature enters only by the Fermi function. Spin–orbit coupling, localisation beyond the cell, and a real sample's impurities, voids and surfaces are left out.", "known_error": "It narrowly missed our bar on 93 measured amorphous metals with under 40% of Mn, Fe and Co. It was about 10% low on average, and the root-mean-square error of the logarithm was 26% (32% among films), against 53% for one constant. By a split made afterwards, the 71 that are based on transition metals give 21% against 28%, with 83% of clearly different pairs in the right order, where our bar is 85%. All ten that measure over 300 µΩ cm came out at 0.4 to 0.7 of that. Only one of the 93 held nitrogen, and none was a boride or phosphide of an early transition metal.", "cautions": ["Some of these results are doubtful; see the notes after them."], "at_300_k_microohm_cm": 153.0, "at_other_broadenings_microohm_cm": {"0.05 eV": 155.0, "0.2 eV": 149.0, "0.4 eV": 138.0}, "notes_on_the_results": {"cautions": ["In this cell, the program found no broadening at which the conductivity is level at 300 K.", "Among the checked alloys that were calculated at 100 to 200 µΩ cm, one constant did as well as this method (22%), so a small difference from another such alloy may not be real."]}}, "density_of_states": {"method": "Our sums over the same levels, in r²SCAN without spin, by our plane-wave PAW DFT code, each broadened by exp(−x²/s²) with s = 0.15 eV, and counting both spins.", "known_error": "It wasn't checked against measurements. A measured Sommerfeld coefficient is larger than the bare one, by the electrons' coupling to vibrations and spins.", "at_the_fermi_level_per_ev_and_atom": 0.68}, "run_times": ["r²SCAN ground state and Kubo–Greenwood sums in our DFT code (100 atoms): 329 s on 16 vCPUs (AMD EPYC)."]}